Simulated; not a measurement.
{"fragment": "COOH", "formula": "CHO2", "covered_by": "(EtCp)*, 3 in the cell, or 1.6 a nm²", "abbreviations": {"EtCp": "ethylcyclopentadienyl, C7H9"}, "face": "Ir(211)", "about": "Part of a network of reactions for the thermal atomic layer deposition of Ir on itself. The slab was cut from the crystal at rev-vdW-DF2's lattice (a = 3.859 Å), and is 8.5 Å thick, with its lowest 50% of atoms held. It has (111) terraces three atoms wide, between (100) steps. In rev-vdW-DF2's tests of this slab with Cl, CO and an adatom, a finer k-mesh than the energies' moved an energy of adsorption by up to 0.008 eV (0.4%), a wider cell (where the site was the same) by 0.009 eV (0.5%), and more held layers by 0.02 eV (1.2%), where the percentages are of those energies' mean size.", "method": "Plane-wave PAW DFT in our DFT code. rev-vdW-DF2 made the structures and vibrations, from starts that learned potentials proposed, and r²SCAN+rVV10, optB88-vdW and RPBE are single points on those structures. optB88-vdW is close kin to rev-vdW-DF2, so their agreement shows little. RPBE has no dispersion, so it binds large fragments too weakly, to the slab and to each other. A star marks what is adsorbed. Energies are electronic, with no zero-point energy unless they say so. PET-MAD ran with D3 dispersion. The slab is Ir120, with its lowest 60 atoms held, in a cell of 1.82 nm² by 25 Å, with a dipole correction. Its k-mesh is 2×2 shifted for structures and 2×2 shifted for energies, which are extrapolated from a Gaussian smearing of 0.2 eV. Each energy had a search for lower electronic states. rev-vdW-DF2's also tested for a magnet, and the other methods have spin only where it found one. In a bond or a structure the slab's atoms are marked (s) and the layer's (l), and z is from the slab's highest atom under the layer alone. Atoms count as bonded within 1.22 times the sum of their covalent radii plus 0.1 Å, and hollows of different stacking aren't told apart. Wavenumbers are with the slab held still, so by the reduced mass the stretch of a bond to one of its atoms is too low, by up to about half where that atom is much the lighter. The layer is held still too, so the stretch of a heavy atom's bond to one of its light atoms can be several times too low. The layer's copies are spectators, and whatever the equation names is added to them. Every structure has that same count, which stay whole on the slab but are arranged anew, and its energy is taken against the layer alone, as its own search arranged it, which needn't be the lowest way. What is added can squeeze the spectators into the rest of a small cell, which can cost more than on a wide face at this coverage. Only a metal atom that is added, bare or in a complex, may bond to spectators, and not if one of its ligands is their like. Any other bond to one counts as another species, and so as another step. Whether such a layer would form, or last at a process's temperature, isn't tested here.", "the_layer_alone_in_rev-vdW-DF2": {"copies_by_their_bonds": {"C to 1 Ir (×5)": 2, "C to 1 Ir (×4)": 1}}, "known_errors": ["Against 9 binding energies of H, O and small molecules on Ru, Rh and Ir, derived from measurements, the mean absolute error was 0.33 eV (29% of the mean size) in rev-vdW-DF2, 0.49 (43%) in r²SCAN+rVV10, 0.33 (29%) in optB88-vdW and 0.29 (25%) in RPBE. In rev-vdW-DF2, all of them were too strong. RPBE's error is mostly that of NH₃ and two alkanes, which it binds too weakly or not at all. In rev-vdW-DF2, 7 differences between them of over 0.2 eV (0.61 on average) were 25% off, and 100% had the right sign. So rev-vdW-DF2 missed our pass mark (0.2 eV and 25%, with differences under 50% off and 85% right in sign). Trends between faces are barely tested. No measured case had a halogen, a precursor or a large ligand, or was on Mo or a compound.", "That check is of clean faces. Among spectators only two values were checked, water's binding among O on Ru and CO's barrier to burning among O on Rh (with 0.44 of a layer, against the measured 0.5), and the mean absolute error was 0.18 eV (20% of the mean size) in rev-vdW-DF2, 0.33 (37%) in r²SCAN+rVV10, 0.18 (21%) in optB88-vdW and 0.27 (30%) in RPBE. These are too few for a pass.", "A lower arrangement may exist. A fragment that is no step's reactant has seldom had such a start.", "Of 161 random states and tops on covered faces, a search twice as long from another seed found one lower by over 0.1 eV for 29 (18%), by 1.12 eV at most, and only a higher one for 25. It found one for 1 of the 2 that had none.", "In 14 random cases with no spin in the narrower cells, VASP's r²SCAN+rVV10 gave the saddles' heights over their two ends within 0.008 eV of this program's on average (1.0% of their mean size), and 0.04 eV at worst."], "search": "The learned potential PET-MAD relaxed 66 starts, and then 32 changes to the lowest. Some were set aside, as it bonded to a spectator (6 starts); it broke up (3 starts); a spectator broke up (1 start). Another learned potential relaxed the lowest again. DFT relaxed 4 of the proposed structures.", "reaction": "2 H2O(g) + CH4(g) → COOH* + 3.5 H2(g)", "its_energy_eV": {"covered": {"rev-vdW-DF2": 0.62, "r²SCAN+rVV10": 0.67, "optB88-vdW": 0.54, "RPBE": 1.41, "range": "0.87 eV, 107% of their mean size (0.13 eV without RPBE)", "signs": "agree"}, "clean": {"rev-vdW-DF2": 0.61, "r²SCAN+rVV10": 0.66, "optB88-vdW": 0.56, "RPBE": 1.33}}, "rise_from_the_clean_face_eV": {"rev-vdW-DF2": 0.01, "r²SCAN+rVV10": 0.01, "optB88-vdW": -0.02, "RPBE": 0.09, "range": "0.11 eV, of values near zero (0.03 eV without RPBE)", "signs": "too near zero to tell"}, "in_rev-vdW-DF2": {"bonded": "O to 1 Ir; C to 1 Ir", "bonded_on_the_clean_face": "O to 1 Ir; C to 1 Ir", "bonds_to_the_slab_Å": {"O1–Ir(s)": [2.15], "C2–Ir(s)": [1.97]}, "own_bonds_Å": {"O1–C2": 1.29, "C2–O3": 1.35, "O3–H4": 0.98}, "bader_charge_e": -0.42, "bader_charges_e": {"O1": -1.09, "C2": 1.19, "O3": -1.07, "H4": 0.55}, "work_function_eV": {"the_layer_alone": 4.12, "with_it": 4.0}, "wavenumbers_cm-1": "43 119 162 289 380 461 631 685 1082 1255 1357 3500", "to_the_nearest_spectators_Å": ["O1–H(l) 2.44", "O3–H(l) 3.22", "C2–H(l) 3.60"], "structure_Å": "O1 0.00 0.00 1.96; C2 0.27 -1.25 1.79; O3 0.50 -1.95 2.91; H4 0.41 -1.33 3.67; Ir(s) -0.21 0.68 -0.07; Ir(s) 0.32 -1.99 -0.03; H(l) 0.34 2.23 2.87; H(l) -1.35 -4.58 2.67; H(l) 3.62 0.06 1.88"}, "notes": ["Some of the clean face's values are from a cell of another width."], "run_times": ["a search for a fragment's layers with the learned potential PET-MAD (280 atoms): 9,107 s on 16 vCPUs (Intel Xeon).", "anneals by molecular dynamics, and relaxations with a learned potential, and not DFT (168 atoms): 125 s on one shared H100.", "relaxations with a learned potential, and not DFT, 2 runs (168 to 172 atoms): 2 s each on one shared H100.", "rev-vdW-DF2 relaxation of a slab in our DFT code, 8 runs (168 to 172 atoms): 429 to 1,137 s each on 16 vCPUs (AMD EPYC, Intel Xeon).", "rev-vdW-DF2 single point on a slab in our DFT code, with a search for lower electronic states, 4 runs (168 to 172 atoms): 85 to 567 s each on 16 vCPUs (AMD EPYC, Intel Xeon).", "a search for a fragment's poses with the learned potential PET-MAD (124 atoms): 957 s on 16 vCPUs (Intel Xeon).", "a search for a fragment's poses among spectators with the learned potential PET-MAD (172 atoms): 1,220 s on 16 vCPUs (Intel Xeon).", "r²SCAN+rVV10 single point on a slab in our DFT code, with a search for lower electronic states, 2 runs (168 to 172 atoms): 576 to 577 s each on 16 vCPUs (Intel Xeon).", "optB88-vdW single point on a slab in our DFT code, with a search for lower electronic states, 2 runs (168 to 172 atoms): 202 to 319 s each on 16 vCPUs (Intel Xeon).", "RPBE single point on a slab in our DFT code, with a search for lower electronic states, 2 runs (168 to 172 atoms): 91 to 113 s each on 16 vCPUs (Intel Xeon).", "rev-vdW-DF2 force constants of an adsorbate by finite differences in our DFT code (172 atoms): 1,434 s on 16 vCPUs (Intel Xeon)."]}